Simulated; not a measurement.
{"material": "amorphous SiO₂/largely crystalline HfO₂ with an oxide layer of Ge, at 3.6×10¹⁴ cations/cm²", "family": "thinner and thicker dipole layers between amorphous silica and largely crystalline hafnia", "design": {"dopant": "Ge", "codopant": null, "share": 50, "cations": 4}, "added_cations_1e14_per_cm2": {"Ge": 3.63}, "method": "Learned potentials made this structure. NEP89 quenched the two films, and PET-MAD relaxed them, and then, with every mass set to 25 u, melted the middle of the stack at 5000 K, held it at 3200 K for 4.5 ps, cooled it to 1400 K in 9 ps and then to 100 K, and relaxed it. r²SCAN at 500 eV (PAW, Γ point, dipole correction) then relaxed it for up to 12 steps, towards 0.12 eV/Å. Atoms tagged 0 stayed where the potentials put them, and those tagged 2 moved as one body. The undoped stacks' and crystalline oxides' values were calculated beforehand in the DFT code, with the same PAW files. A threshold shift is the vacuum step of a blank, which is the same stack with a layer of HfO₂, less this stack's. The blank's layer has as many cations as this one. What HSE06 adds to the blank is taken from a blank with eight. No cell was tested for whether bonds still join the silica to the hafnia.", "check_against_measurements": "At this dose the method failed its check. With La, Al and Y, mean shifts from the blank were 0.165 V off, where predicting no shift gives 0.166, though the three came out in the measured order. From the stack with no layer, which wasn't the check's zero, they were 0.05 V off. The measured values were interpolated or scaled from other doses, and the other elements and quantities are unchecked at this one. No measured shift was compared for Ge.", "limits": "There is no silicon channel, gate metal or fixed charge, and the layer was put at the interface by hand. The potentials have no explicit long-range electrostatics. PET-MAD's energies favour large dipoles more than r²SCAN's do, so it probably exaggerates differences between layers. The slab's free faces can set its gap. The melt's height is fixed by an assumed volume for each oxide, which the added thickness mostly repeats.", "note": "This is one small glass. Its step scatters from glass to glass by 0.6 to 1.2 V, depending on the layer, so only the mean of many is a prediction. A state's shares are as the DFT code divides it among the atoms, and another division would give other shares.", "zero_of_the_shifts": "The blank only adds HfO₂ to HfO₂, which should shift nothing, yet its vacuum step lies 0.21 ± 0.05 V from that of the stack with no layer, for an unknown cause. So the zero of these shifts is unsure by about that much, and those from the blank were mostly more negative than the measured ones.", "threshold_shift_of_all_cells_V": {"mean": 0.013, "standard_error": 0.075, "cells": 125, "mean_from_the_stack_with_no_layer": 0.232}, "r2SCAN": {"vacuum_step_hafnia_less_silica_eV": 0.379, "slab_gap_eV": 3.353, "highest_filled_state_shares": {"Si": 0.0, "O": 0.95, "Hf": 0.05, "Ge": 0.0}, "lowest_empty_state_shares": {"Si": 0.21, "O": 0.64, "Hf": 0.02, "Ge": 0.12}, "threshold_shift_V": -2.185, "largest_force_left_eV_per_angstrom": 0.102, "dopants": {"Ge": {"effective_coordination_number": 3.93, "oxygen_bond_angstrom": 1.749, "share_of_its_oxygens_on_Si": 0.4, "share_of_its_oxygens_on_Hf": 0.53}}, "Si_O_Si_bridges": 43, "oxygens_on_one_Si": 9, "O_O_bonds": 0}, "structure_from_the_learned_potentials": {"cell_angstrom": [10.5, 10.5, 28.0], "elements": "Si O O Si O O Si O O O O O O O O O O O Si Si O Si O O O O Si Si O O Si O O Si Si O Si O Si Si O O O O Si Si O O O O O O O Si Si O O O Si Si Si O O Si O O O Si O O O Si O Hf Hf O Hf O O O Hf O O Hf O O O O O O Hf Hf Hf O O O O Hf O Hf Hf O O Hf Hf O O Hf O Hf Hf O Hf O Hf O Hf O O O O O Hf O O Hf O O O Hf O O O O O O O O O O O Hf O Hf O O Ge Ge O O Ge O Ge O O O", "tags": "110110010111001001101111011001000100010100000111100100100011011010001010111222122112212221121211222211121221122221121111221122121121211221221112111111111111", "positions_angstrom": [[4.275, 9.576, 11.505], [3.703, 6.582, 9.942], [6.627, 9.704, 5.519], [9.565, 0.771, 11.199], [9.397, 7.381, 12.409], [6.718, 4.893, 7.713], [4.509, 2.993, 8.426], [5.868, 2.984, 9.34], [7.6, 8.615, 7.81], [0.271, 0.491, 12.214], [5.335, 5.417, 11.754], [7.049, 9.542, 10.254], [5.556, 5.339, 5.375], [1.045, 4.351, 6.036], [4.206, 9.71, 9.908], [8.348, 3.036, 8.376], [1.243, 9.675, 5.65], [7.902, 4.609, 10.181], [0.789, 4.596, 12.49], [0.204, 8.68, 6.426], [4.638, 8.026, 11.824], [7.002, 9.966, 11.823], [2.835, 10.075, 11.981], [1.427, 6.077, 12.536], [4.457, 6.346, 7.495], [8.14, 0.642, 11.918], [5.04, 6.768, 10.861], [7.862, 9.688, 6.595], [9.864, 2.401, 6.339], [1.346, 4.0, 11.018], [4.021, 10.445, 8.535], [7.293, 3.114, 5.928], [2.915, 6.08, 5.402], [0.943, 2.838, 10.002], [3.371, 5.82, 8.558], [4.822, 3.277, 6.846], [7.117, 3.914, 8.956], [9.77, 10.349, 9.901], [1.555, 5.878, 6.292], [8.666, 3.82, 11.364], [3.652, 4.265, 8.975], [3.831, 10.454, 5.415], [1.917, 5.953, 7.873], [3.85, 1.557, 8.625], [6.113, 4.17, 6.374], [1.864, 0.854, 12.004], [6.33, 7.114, 9.882], [1.203, 8.622, 13.532], [5.487, 10.499, 12.095], [1.891, 1.73, 6.268], [5.171, 9.845, 7.554], [1.742, 1.517, 10.463], [8.015, 0.734, 7.084], [0.844, 2.901, 6.772], [8.154, 7.506, 13.433], [9.223, 9.119, 5.918], [2.683, 10.059, 7.7], [0.941, 3.118, 8.386], [10.253, 8.795, 9.558], [7.425, 8.231, 9.38], [2.395, 0.167, 6.213], [9.713, 4.746, 12.084], [7.27, 8.73, 12.806], [8.362, 2.306, 6.905], [0.848, 8.27, 10.644], [4.749, 7.971, 5.496], [0.517, 7.113, 6.034], [4.431, 6.442, 5.881], [8.966, 7.809, 9.708], [0.293, 8.938, 8.033], [9.698, 2.467, 10.719], [5.069, 9.499, 5.954], [2.278, 8.877, 17.086], [6.176, 2.49, 18.47], [8.619, 0.595, 16.343], [3.693, 9.244, 20.805], [4.81, 7.495, 21.094], [6.175, 0.492, 22.566], [5.02, 1.909, 16.511], [3.691, 5.749, 20.806], [4.808, 0.494, 21.091], [7.31, 6.104, 13.512], [4.854, 9.345, 17.017], [7.474, 9.238, 22.195], [3.693, 2.246, 20.804], [7.338, 1.212, 14.895], [8.943, 5.741, 20.806], [6.219, 2.238, 20.608], [8.618, 0.488, 22.617], [8.19, 5.84, 17.094], [6.427, 9.534, 18.363], [2.225, 9.242, 22.199], [9.011, 4.022, 17.458], [3.369, 3.996, 22.618], [2.328, 1.783, 13.191], [5.062, 4.073, 18.93], [8.618, 3.987, 22.616], [4.808, 3.997, 21.092], [8.623, 7.49, 22.623], [7.47, 2.237, 22.192], [1.314, 2.019, 14.928], [4.964, 7.506, 19.018], [2.106, 2.297, 16.782], [2.222, 2.244, 22.194], [0.999, 9.289, 15.347], [0.926, 3.995, 22.568], [8.945, 9.238, 20.805], [0.917, 9.396, 18.551], [2.546, 6.175, 17.673], [10.062, 7.49, 21.097], [10.058, 3.989, 21.092], [0.974, 9.233, 20.615], [7.473, 5.739, 22.195], [7.519, 0.836, 18.109], [3.569, 0.486, 17.072], [3.374, 7.497, 22.625], [0.861, 2.137, 18.432], [10.092, 9.571, 16.942], [5.622, 3.746, 14.238], [5.026, 0.645, 18.896], [6.221, 9.236, 20.611], [6.181, 7.49, 22.568], [4.032, 7.427, 17.335], [2.491, 0.218, 15.348], [6.176, 3.993, 22.566], [2.222, 5.745, 22.198], [0.228, 4.826, 16.763], [0.969, 2.238, 20.61], [7.599, 4.03, 18.913], [8.81, 7.764, 16.871], [6.22, 5.74, 20.61], [10.497, 7.43, 18.546], [0.971, 5.738, 20.612], [10.293, 3.744, 19.015], [0.85, 3.736, 13.837], [3.369, 0.496, 22.616], [8.942, 2.237, 20.802], [10.411, 0.562, 14.958], [0.931, 7.489, 22.573], [0.927, 0.494, 22.567], [7.563, 9.363, 16.647], [6.524, 5.822, 18.473], [2.258, 0.488, 18.595], [10.059, 0.489, 21.093], [9.874, 2.184, 16.915], [8.627, 7.882, 14.889], [6.398, 4.723, 12.995], [6.249, 2.499, 15.344], [5.406, 6.17, 16.83], [7.481, 3.428, 12.378], [0.889, 6.308, 17.302], [7.218, 3.197, 16.639], [0.611, 7.608, 12.283], [10.269, 0.508, 19.01], [0.379, 7.353, 15.976], [7.49, 7.74, 18.558]]}, "structure_after_r2SCAN": {"cell_angstrom": [10.5, 10.5, 28.0], "elements": "Si O O Si O O Si O O O O O O O O O O O Si Si O Si O O O O Si Si O O Si O O Si Si O Si O Si Si O O O O Si Si O O O O O O O Si Si O O O Si Si Si O O Si O O O Si O O O Si O Hf Hf O Hf O O O Hf O O Hf O O O O O O Hf Hf Hf O O O O Hf O Hf Hf O O Hf Hf O O Hf O Hf Hf O Hf O Hf O Hf O O O O O Hf O O Hf O O O Hf O O O O O O O O O O O Hf O Hf O O Ge Ge O O Ge O Ge O O O", "tags": "110110010111001001101111011001000100010100000111100100100011011010001010111222122112212221121211222211121221122221121111221122121121211221221112111111111111", "positions_angstrom": [[4.271, 9.778, 11.524], [3.706, 6.658, 9.902], [6.627, 9.704, 5.519], [9.615, 1.028, 11.118], [9.586, 7.74, 12.617], [6.718, 4.893, 7.713], [4.509, 2.993, 8.426], [5.869, 2.988, 9.339], [7.6, 8.615, 7.81], [0.289, 0.679, 12.145], [5.4, 5.651, 11.683], [7.016, 9.864, 10.076], [5.556, 5.339, 5.375], [1.045, 4.351, 6.036], [4.152, 9.744, 9.921], [8.348, 3.036, 8.376], [1.243, 9.675, 5.65], [7.877, 4.717, 10.111], [0.88, 5.058, 12.283], [0.204, 8.68, 6.426], [4.563, 8.206, 11.844], [7.026, 10.254, 11.656], [2.916, 10.433, 12.035], [1.577, 6.511, 12.324], [4.457, 6.346, 7.495], [8.152, 0.935, 11.764], [5.004, 6.987, 10.838], [7.862, 9.688, 6.595], [9.864, 2.401, 6.339], [1.458, 4.312, 10.884], [4.021, 10.445, 8.535], [7.293, 3.114, 5.928], [2.915, 6.08, 5.402], [1.006, 3.061, 10.006], [3.371, 5.82, 8.558], [4.822, 3.277, 6.846], [7.117, 3.914, 8.956], [9.818, 10.635, 9.786], [1.555, 5.878, 6.292], [8.766, 4.129, 11.32], [3.652, 4.265, 8.975], [3.831, 10.454, 5.415], [1.917, 5.953, 7.873], [3.85, 1.557, 8.625], [6.113, 4.17, 6.374], [1.871, 1.155, 12.017], [6.303, 7.374, 9.899], [1.383, 9.073, 13.593], [5.512, 10.717, 12.001], [1.891, 1.73, 6.268], [5.171, 9.845, 7.554], [1.798, 1.751, 10.461], [8.015, 0.734, 7.084], [0.844, 2.901, 6.772], [8.206, 7.9, 13.431], [9.223, 9.119, 5.918], [2.683, 10.059, 7.7], [0.941, 3.118, 8.386], [10.271, 9.043, 9.575], [7.422, 8.445, 9.407], [2.395, 0.167, 6.213], [9.828, 5.202, 11.762], [7.351, 8.971, 12.539], [8.362, 2.306, 6.905], [0.886, 8.661, 10.681], [4.749, 7.971, 5.496], [0.517, 7.113, 6.034], [4.431, 6.442, 5.881], [8.958, 8.109, 9.845], [0.293, 8.938, 8.033], [9.8, 2.743, 10.731], [5.069, 9.499, 5.954], [2.279, 9.717, 17.06], [6.187, 3.362, 18.412], [8.696, 1.42, 16.376], [3.689, 10.159, 20.722], [4.806, 8.41, 21.01], [6.171, 1.407, 22.483], [5.058, 2.687, 16.48], [3.688, 6.664, 20.722], [4.804, 1.409, 21.008], [7.424, 6.467, 13.442], [4.874, 10.198, 16.922], [7.47, 10.153, 22.111], [3.689, 3.161, 20.72], [7.431, 1.918, 14.873], [8.939, 6.656, 20.722], [6.216, 3.153, 20.524], [8.614, 1.403, 22.533], [8.204, 6.674, 17.093], [6.417, 10.38, 18.297], [2.221, 10.157, 22.115], [9.03, 4.863, 17.357], [3.365, 4.911, 22.534], [2.201, 2.247, 13.088], [5.072, 4.959, 18.827], [8.614, 4.902, 22.532], [4.804, 4.912, 21.008], [8.619, 8.405, 22.539], [7.466, 3.152, 22.109], [1.312, 2.702, 14.892], [4.952, 8.425, 18.923], [2.182, 3.093, 16.708], [2.218, 3.159, 22.11], [1.04, 10.032, 15.304], [0.922, 4.91, 22.484], [8.941, 10.153, 20.722], [0.916, 10.288, 18.497], [2.559, 7.056, 17.619], [10.058, 8.405, 21.014], [10.054, 4.904, 21.009], [0.97, 10.148, 20.531], [7.469, 6.654, 22.111], [7.528, 1.703, 18.064], [3.577, 1.322, 17.054], [3.37, 8.412, 22.541], [0.912, 3.033, 18.36], [10.12, 10.402, 16.872], [5.607, 4.235, 14.126], [5.018, 1.509, 18.826], [6.217, 10.151, 20.527], [6.177, 8.405, 22.484], [4.056, 8.286, 17.234], [2.514, 0.977, 15.307], [6.172, 4.908, 22.482], [2.218, 6.66, 22.114], [0.255, 5.691, 16.712], [0.966, 3.153, 20.526], [7.606, 4.865, 18.818], [8.788, 8.59, 16.84], [6.217, 6.655, 20.526], [10.501, 8.31, 18.525], [0.967, 6.653, 20.528], [10.28, 4.6, 18.923], [0.859, 4.312, 13.69], [3.365, 1.411, 22.533], [8.938, 3.152, 20.718], [10.435, 1.25, 14.835], [0.927, 8.404, 22.49], [0.923, 1.409, 22.484], [7.601, 10.213, 16.614], [6.528, 6.664, 18.41], [2.262, 1.349, 18.57], [10.055, 1.404, 21.009], [9.994, 3.054, 16.734], [8.403, 8.452, 14.889], [6.509, 5.103, 12.925], [6.308, 3.154, 15.325], [5.443, 7.043, 16.754], [7.675, 3.811, 12.449], [0.886, 7.167, 17.315], [7.262, 4.009, 16.526], [0.758, 8.058, 12.36], [10.266, 1.429, 18.89], [0.328, 8.185, 15.969], [7.492, 8.601, 18.516]]}, "run_times": ["melt and quench of 2 cells with the learned potential PET-MAD, 64 runs (156 atoms): 2,518 to 5,607 s each on 4 vCPUs (AMD EPYC, Intel Xeon).", "r²SCAN relaxation, 128 runs (156 atoms): 89 to 1,239 s each on 16 vCPUs (AMD EPYC, Intel Xeon).", "HSE06 single point, 3 runs (156 atoms): 444 to 1,556 s each on 16 vCPUs (AMD EPYC, Intel Xeon)."]}